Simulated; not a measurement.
{"formula": "SrAgGe2", "space_group": "Pnma", "property": "plasma frequency and Fermi velocity", "method": {"name": "r²SCAN", "program": "The DFT code and BoltzTraP2 26.3.1", "known_error": "In our tests on 28 metals, its plasma frequencies missed the measured ones by 13% in the median and were mostly too high, most of all in the magnets Fe and FeSn, at 1.7 and 2.6 times the measured."}, "notes": ["BoltzTraP2 interpolated the bands from 112 irreducible k-points. The sums over the Fermi surface are at 300 K, without spin–orbit coupling. The plasma frequency is Drude's, unscreened. All electrons are taken to have one mean free path λ, which isn't calculated. Correlations that make electrons heavier are left out."], "structure": {"cell": {"a": 7.185, "b": 4.485, "c": 11.454}, "sites": [["Sr", "4c", 0.1422, 0.25, 0.1388], ["Ag", "4c", 0.142, 0.25, 0.4336], ["Ge", "4c", 0.0335, 0.25, 0.6573], ["Ge", "4c", 0.1822, 0.25, 0.855]], "relaxed_in": "r²SCAN", "starting_structure": "a calculated one from the Alexandria database"}, "values": {"plasma_frequency_eV": 3.17, "rms_fermi_velocity_1e5_m_per_s": 5.83, "resistivity_times_mean_free_path_1e-16_ohm_m2": 30.5, "lowest_plasma_frequency_eV": 1.83, "highest_plasma_frequency_eV": 4.15, "resistivity_times_mean_free_path_along_best_axis_1e-16_ohm_m2": 18.5, "resistivity_times_mean_free_path_along_worst_axis_1e-16_ohm_m2": 74.5}, "ground_state": {"method": "r²SCAN", "program": "dft", "energy_above_hull_meV_per_atom": 20, "magnetic_order": "none"}, "notes_on_the_results": {"notes": ["The plasma frequency is 4.15 eV along b, 3.09 along a and 1.83 along c, with a root mean square of 3.17. On their own k-mesh, these sums have 0.26 states per eV and atom at the Fermi level.", "The resistivity times λ is 18.5 × 10⁻¹⁶ Ω m² along b, 32.5 along a and 74.5 along c, with a harmonic mean of 30.5."]}, "run_times": {"this_property": ["r²SCAN single point with band energies, 3 runs (16 atoms, 126 k-points): from 14 s (bands at 48 k-points) to 38 s (bands at 320 k-points) on 16 vCPUs (AMD EPYC), summing to 79 s.", "BoltzTraP2, band interpolation and Boltzmann transport, 2 runs (16 atoms, 6 bands): 4 s (48 irreducible k-points) and 4 s (112 irreducible k-points) on 4 vCPUs (AMD EPYC).", "Together these used 22 vCPU-minutes."]}}